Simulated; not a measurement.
{"formula": "Cs3La(N3)6", "space_group": "P-1", "property": "electric field gradients and quadrupole couplings", "method": {"name": "r²SCAN", "program": "dft", "known_error": "In our tests on 74 crystals, 83 quadrupole couplings of various elements lay typically 10% from the measured ones, and within 25% four times in five, though small ones can be far off."}, "notes": ["The gradients are for atoms at rest. Vzz is the tensor's principal value of largest size. A coupling is the size of eQVzz/h, for the isotope's tabulated quadrupole moment Q (Stone, IAEA, INDC(NDS)-0833, 2021). A site's number counts its element's sites in the structure's order.", "The remaining notes are on the crystal's structure and ground state.", "r²SCAN makes azides too stable beside N₂. So an azide can seem stable though the real one would release energy by giving off N₂.", "The gap in r²SCAN is typically 20 to 30% too narrow, by our tests."], "caution": "Some of these results are doubtful; see the notes after them.", "structure": {"cell": {"a": 9.359, "b": 9.446, "c": 10.17, "alpha": 99.76, "beta": 110, "gamma": 102.03}, "sites": [["Cs", "2i", 0.186, 0.4104, 0.1666], ["Cs", "2i", 0.2315, 0.9661, 0.3871], ["Cs", "2i", 0.2756, 0.5987, 0.6345], ["La", "2i", 0.318, 0.1094, 0.8789], ["N", "1a", 0, 0, 0], ["N", "1e", 0.5, 0.5, 0], ["N", "2i", 0.0029, 0.8202, 0.6167], ["N", "2i", 0.0154, 0.6055, 0.323], ["N", "2i", 0.0563, 0.3335, 0.7552], ["N", "2i", 0.0523, 0.9744, 0.9119], ["N", "2i", 0.1069, 0.2795, 0.4068], ["N", "2i", 0.1133, 0.9228, 0.6396], ["N", "2i", 0.1237, 0.269, 0.8338], ["N", "2i", 0.1991, 0.7056, 0.0365], ["N", "2i", 0.28, 0.7821, 0.9968], ["N", "2i", 0.3646, 0.8606, 0.9566], ["N", "2i", 0.3597, 0.1474, 0.1629], ["N", "2i", 0.3882, 0.2685, 0.7141], ["N", "2i", 0.4475, 0.0838, 0.2206], ["N", "2i", 0.4651, 0.9796, 0.7208], ["N", "2i", 0.4584, 0.7121, 0.4265], ["N", "2i", 0.4661, 0.2779, 0.6444], ["N", "2i", 0.4764, 0.3914, 0.0397]], "relaxed_in": "r²SCAN", "starting_structure": "a measured one from the Crystallography Open Database"}, "values": {"sites": {"Cs1": {"Vzz_1e21_V_per_m2": 5.39, "asymmetry": 0.69, "isotope": "133Cs", "quadrupole_coupling_size_MHz": 0.447, "highest_NQR_line_MHz": 0.091}, "Cs2": {"Vzz_1e21_V_per_m2": 2.94, "asymmetry": 0.6, "isotope": "133Cs", "quadrupole_coupling_size_MHz": 0.244, "highest_NQR_line_MHz": 0.05}, "Cs3": {"Vzz_1e21_V_per_m2": 6.6, "asymmetry": 0.69, "isotope": "133Cs", "quadrupole_coupling_size_MHz": 0.547, "highest_NQR_line_MHz": 0.111}, "La": {"Vzz_1e21_V_per_m2": -4.36, "asymmetry": 0.95, "isotope": "139La", "quadrupole_coupling_size_MHz": 21.7, "highest_NQR_line_MHz": 4.21}, "N1": {"Vzz_1e21_V_per_m2": -1.25, "asymmetry": 0.43, "Vzz_axis": "at 14° to its shortest bond (to N)", "isotope": "14N", "quadrupole_coupling_size_MHz": 0.617, "highest_NQR_line_MHz": 0.53}, "N2": {"Vzz_1e21_V_per_m2": -1.39, "asymmetry": 0.25, "Vzz_axis": "at 13° to its shortest bond (to N)", "isotope": "14N", "quadrupole_coupling_size_MHz": 0.686, "highest_NQR_line_MHz": 0.557}, "N3": {"Vzz_1e21_V_per_m2": -1.18, "asymmetry": 0.1, "Vzz_axis": "towards a neighbouring N", "isotope": "14N", "quadrupole_coupling_size_MHz": 0.585, "highest_NQR_line_MHz": 0.454}, "N4": {"Vzz_1e21_V_per_m2": 3.34, "asymmetry": 0.16, "Vzz_axis": "towards a neighbouring N", "isotope": "14N", "quadrupole_coupling_size_MHz": 1.65, "highest_NQR_line_MHz": 1.3}, "N5": {"Vzz_1e21_V_per_m2": -1.12, "asymmetry": 0.19, "Vzz_axis": "towards a neighbouring N", "isotope": "14N", "quadrupole_coupling_size_MHz": 0.555, "highest_NQR_line_MHz": 0.443}, "N6": {"Vzz_1e21_V_per_m2": 4.17, "asymmetry": 0.21, "Vzz_axis": "towards a neighbouring N", "isotope": "14N", "quadrupole_coupling_size_MHz": 2.06, "highest_NQR_line_MHz": 1.66}, "N7": {"Vzz_1e21_V_per_m2": 2.79, "asymmetry": 0.09, "Vzz_axis": "towards a neighbouring N", "isotope": "14N", "quadrupole_coupling_size_MHz": 1.38, "highest_NQR_line_MHz": 1.06}, "N8": {"Vzz_1e21_V_per_m2": 5.28, "asymmetry": 0.17, "Vzz_axis": "towards a neighbouring N", "isotope": "14N", "quadrupole_coupling_size_MHz": 2.61, "highest_NQR_line_MHz": 2.07}, "N9": {"Vzz_1e21_V_per_m2": 4.97, "asymmetry": 0.12, "Vzz_axis": "towards a neighbouring N", "isotope": "14N", "quadrupole_coupling_size_MHz": 2.46, "highest_NQR_line_MHz": 1.91}, "N10": {"Vzz_1e21_V_per_m2": 2.0, "asymmetry": 0.55, "Vzz_axis": "towards a neighbouring N", "isotope": "14N", "quadrupole_coupling_size_MHz": 0.989, "highest_NQR_line_MHz": 0.879}, "N11": {"Vzz_1e21_V_per_m2": -1.23, "asymmetry": 0.26, "Vzz_axis": "towards a neighbouring N", "isotope": "14N", "quadrupole_coupling_size_MHz": 0.608, "highest_NQR_line_MHz": 0.495}, "N12": {"Vzz_1e21_V_per_m2": 6.04, "asymmetry": 0.09, "Vzz_axis": "towards a neighbouring N", "isotope": "14N", "quadrupole_coupling_size_MHz": 2.99, "highest_NQR_line_MHz": 2.31}, "N13": {"Vzz_1e21_V_per_m2": 3.96, "asymmetry": 0.32, "Vzz_axis": "towards a neighbouring N", "isotope": "14N", "quadrupole_coupling_size_MHz": 1.96, "highest_NQR_line_MHz": 1.62}, "N14": {"Vzz_1e21_V_per_m2": 4.82, "asymmetry": 0.14, "Vzz_axis": "towards a neighbouring N", "isotope": "14N", "quadrupole_coupling_size_MHz": 2.38, "highest_NQR_line_MHz": 1.87}, "N15": {"Vzz_1e21_V_per_m2": -1.26, "asymmetry": 0.68, "Vzz_axis": "towards a neighbouring N", "isotope": "14N", "quadrupole_coupling_size_MHz": 0.625, "highest_NQR_line_MHz": 0.575}, "N16": {"Vzz_1e21_V_per_m2": 3.91, "asymmetry": 0.26, "Vzz_axis": "towards a neighbouring N", "isotope": "14N", "quadrupole_coupling_size_MHz": 1.93, "highest_NQR_line_MHz": 1.57}, "N17": {"Vzz_1e21_V_per_m2": 3.35, "asymmetry": 0.15, "Vzz_axis": "towards a neighbouring N", "isotope": "14N", "quadrupole_coupling_size_MHz": 1.66, "highest_NQR_line_MHz": 1.31}, "N18": {"Vzz_1e21_V_per_m2": -1.2, "asymmetry": 0.19, "Vzz_axis": "towards a neighbouring N", "isotope": "14N", "quadrupole_coupling_size_MHz": 0.591, "highest_NQR_line_MHz": 0.472}, "N19": {"Vzz_1e21_V_per_m2": 4.04, "asymmetry": 0.18, "Vzz_axis": "towards a neighbouring N", "isotope": "14N", "quadrupole_coupling_size_MHz": 2.0, "highest_NQR_line_MHz": 1.58}}}, "ground_state": {"method": "r²SCAN", "program": "dft", "energy_above_hull_meV_per_atom": 90, "magnetic_order": "none"}, "notes_on_the_results": {"notes": ["By Löwdin's projections, N12's p orbital along the axis of Vzz holds 1.15 electrons, and the two across it 1.38 each on average; N8's p orbital along the axis of Vzz holds 1.15 electrons, and the two across it 1.36 each on average; N9's p orbital along the axis of Vzz holds 1.16 electrons, and the two across it 1.35 each on average. These counts move charge from anions to cations, so they compare only between sites with like neighbours, and to about 0.03 electron. In our tests such counts followed large changes of a gradient, but not always those of about 10%.", "Where the asymmetry is near 1, Vzz's sign and axis say little."]}, "run_times": {"this_property": ["r²SCAN single point with electric field gradients (44 atoms, 48 k-points): 35 s on 16 vCPUs (AMD EPYC).", "r²SCAN single point (44 atoms, 48 k-points): 53 s on 16 vCPUs (AMD EPYC).", "Together these used 23 vCPU-minutes."]}}